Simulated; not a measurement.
{"formula": "Mg14AgGa", "space_group": "Amm2", "property": "optical response and colour of a metal", "method": {"name": "r²SCAN", "program": "dft", "known_error": "In our tests on 21 metals, its reflectance near 633 nm missed the measured one by 4 percentage points in the median, but by 19 to 28 in copper, TiN and AuAl₂, and in an earlier test by 38 in VN."}, "notes": ["The spectrum is that of independent particles, without local fields or spin–orbit coupling. The free electrons' damping isn't calculated, but taken as 0.1 eV. The transitions between bands are smeared by 0.1 eV, and their lifetimes, which would smooth peaks and dips, are left out.", "A reflectance is a flat surface's at normal incidence, and the colour is that of its mirror reflection in daylight. They and ε are means over polarisations. The film is free-standing and has that mean ε, and the sunlight is AM1.5G. The sphere is far smaller than the wavelength, and a value for a range is a mean over photon energy.", "The lowest plasmon is taken as the first energy at which ε₁ rises through zero with an ε₂ under 2, or under 5 if that zero is sharp. The strongest peak of energy loss can lie far higher. Over 8 eV ε₁ often grazes zero, so the plasmon can be many eV wide, and another zero could have counted. Its energy hasn't been tested against measurement."], "structure": {"cell": {"a": 10.076, "b": 6.366, "c": 10.71}, "sites": [["Mg", "2a", 0, 0, 0.0001], ["Mg", "2a", 0, 0, 0.5], ["Mg", "4c", 0.2508, 0, 0.1748], ["Mg", "4c", 0.2516, 0, 0.6749], ["Mg", "4d", 0, 0.25, 0.7531], ["Mg", "4e", 0.5, 0.25, 0.103], ["Mg", "8f", 0.2658, 0.2495, 0.921], ["Ag", "2b", 0.5, 0, 0.8423], ["Ga", "2b", 0.5, 0, 0.3422]], "relaxed_in": "r²SCAN", "starting_structure": "a calculated one from the Alexandria database"}, "values": {"unscreened_plasma_energy_of_free_electrons_eV": 5.48, "least_unscreened_plasma_energy_over_polarisations_eV": 5.28, "polarisation_of_plasmon_and_onset": "none, as they are those of the mean ε", "lowest_plasmon_eV": 11.04, "interband_onset_eV": null, "reflectance_percent": {"450 nm": 90, "550 nm": 91, "633 nm": 91, "650 nm": 91}, "permittivity_at_633_nm": {"ε1": -33, "ε2": 10}, "interband_ε2": {"0.5 eV": 181, "0.75 eV": 120, "1 eV": 80, "1.25 eV": 46, "1.5 eV": 26, "2 eV": 9.0, "3 eV": 2.9, "5 eV": 0.66}, "plasmonic_quality_−ε1/ε2_at_633_nm": 3.3, "colour_CIELAB": {"L*": 96, "a*": 0, "b*": 1, "C*": 1}, "sunlight_absorbed_by_an_opaque_piece_percent": 11, "daylight_through_a_10_nm_film_percent": 23, "width_of_hyperbolic_range_eV": 0.0, "absorption_of_a_small_sphere_in_water_um2_per_um3": {"400 to 700 nm": 4.9, "700 to 1350 nm": 1.1}, "mean_interband_ε2_from_800_to_2500_nm": 84}, "ground_state": {"method": "r²SCAN", "program": "dft", "energy_above_hull_meV_per_atom": 50, "magnetic_order": "none"}, "notes_on_the_results": {"notes": ["The free electrons' plasma energy is 5.48 eV (5.3 along a, 5.6 along b and 5.6 along c). With the transitions between bands, the lowest plasmon lies at 11.04 eV, where the mean ε₁ rises through zero and ε₂, with the free electrons' part, is 0.18.", "The mean ε₂ of the transitions between bands is already over 1 at 0.3 eV, the lowest energy that is looked at, so no onset is given. But it falls under 1 higher up. Counting only energies below 5 eV, it stays there longest from 4.27 eV, and that stretch lasts up to 20 eV, as far as is looked. A clear window, in which it stays under 1 just above the plasmon, is looked for only where the plasmon lies under 5 eV.", "The absorption of a small sphere of it in water has no strong, clear peak between 0.5 and 5 eV, but rises to 562 μm² per μm³ by 5 eV. The sphere's plasmon needs ε₁ near −3.5 and a small ε₂."]}, "run_times": {"this_property": ["r²SCAN single point with independent-particle optics (16 atoms, 180 k-points, 191 bands, k·p interpolation between the k-points): 5.9 min on 4 vCPUs (Intel Xeon)."]}}